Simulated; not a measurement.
{"material": "amorphous SiO₂/largely crystalline HfO₂ with an oxide layer of 50% Gd and 50% Sm", "family": "dipole layers between amorphous silica and largely crystalline hafnia", "design": {"dopant": "Sm", "codopant": "Gd", "share": 50}, "added_cations_1e14_per_cm2": {"Gd": 3.63, "Sm": 3.63}, "method": "Learned potentials made this structure. NEP89 quenched the two films, and PET-MAD relaxed them, and then, with every mass set to 25 u, melted the middle of the stack at 5000 K, held it at 3200 K for 4.5 ps, cooled it to 1400 K in 9 ps and then to 100 K, and relaxed it. r²SCAN in VASP at 420 eV (PAW, Γ point, dipole correction) then relaxed it for up to 12 steps, towards 0.12 eV/Å. Atoms tagged 0 stayed where the potentials put them, and those tagged 2 moved as one body. A threshold shift is the vacuum step of a blank, which is the same stack with a layer of HfO₂, less this stack's. The learned potential is poor for open 4f shells, so it melted Y in place of Gd, and only the DFT relaxation tells the two apart. There Gd is trivalent, with its 4f electrons held in the core, so their levels are left out of the gap. The learned potential is poor for open 4f shells, so it melted Y in place of Sm, and only the DFT relaxation tells the two apart. There Sm is trivalent, with its 4f electrons held in the core, so their levels are left out of the gap. Our DFT code has no PAW file of Eu, Gd or Yb with 4f in the core, so VASP calculated these cells. The undoped ones are our DFT code's.", "check_against_measurements": "This method missed its check: for six elements, differences between mean shifts were 0.32 V off, where 0.25 was allowed and predicting no change gives 0.44. That supports a large change's direction, and not its size. The other quantities are unchecked. Measured with Gd alone, in other stacks: about −0.35 V from a cap of unknown dose, though +0.11 V without the gate's silicon overlayer (Caraveo-Frescas et al., Applied Physics Letters, 2012). No measured shift was compared for Sm.", "limits": "There is no silicon channel, gate metal or fixed charge, and the layer was put at the interface by hand. The potentials have no explicit long-range electrostatics. PET-MAD's energies favour large dipoles more than r²SCAN's do, so it probably exaggerates differences between layers. The slab's free faces can set its gap. The melt's height is fixed by an assumed volume for each oxide, which the added thickness mostly repeats.", "note": "This is one small glass. Its step scatters from glass to glass by 0.6 to 1.2 V, depending on the layer, so only the mean of many is a prediction. A state's shares are of its weight inside VASP's PAW spheres, and another division would give other shares.", "caution": "Some of these results are doubtful; see the notes after them.", "zero_of_the_shifts": "The blank only adds HfO₂ to HfO₂, which should shift nothing, yet its vacuum step lies 0.26 ± 0.05 V from that of the stack with no layer, for an unknown cause. So the zero of these shifts is unsure by about that much, and those from the blank were mostly more negative than the measured ones.", "threshold_shift_of_all_cells_V": {"mean": -0.564, "standard_error": 0.083, "cells": 127, "mean_from_the_stack_with_no_layer": -0.296}, "r2SCAN": {"vacuum_step_hafnia_less_silica_eV": -1.369, "slab_gap_eV": 3.988, "highest_filled_state_shares": {"Si": 0.0, "O": 0.9, "Hf": 0.01, "Sm": 0.03, "Gd": 0.05}, "lowest_empty_state_shares": {"Si": 0.0, "O": 0.14, "Hf": 0.85, "Sm": 0.0, "Gd": 0.01}, "threshold_shift_V": -0.236, "largest_force_left_eV_per_angstrom": 0.362, "dopants": {"Gd": {"effective_coordination_number": 4.73, "oxygen_bond_angstrom": 2.276, "share_of_its_oxygens_on_Si": 0.63, "share_of_its_oxygens_on_Hf": 0.32}, "Sm": {"effective_coordination_number": 4.98, "oxygen_bond_angstrom": 2.315, "share_of_its_oxygens_on_Si": 0.43, "share_of_its_oxygens_on_Hf": 0.57}}, "Si_O_Si_bridges": 40, "oxygens_on_one_Si": 16, "O_O_bonds": 0}, "structure_from_the_learned_potentials": {"cell_angstrom": [10.5, 10.5, 30.0], "elements": "Si Si O O Si O O Si O Si Si Si O O O O Si Si O O O O Si O O O O O Si O Si O O O O O Si O Si O Si O O O O O O O O O Si O Si Si Si Si O Si O O O O O Si Si O O O O O O Si O Hf O Hf O O O O O O O O O Hf O Hf Hf O O O O O O Hf Hf O Hf Hf O O O O O O Hf Hf O Hf Hf Hf O O Hf O Hf O O Hf O Hf O O Hf Hf O Hf O O O O O O Hf O O O O Hf O Hf O O O O O O O O Sm Gd Sm O O Gd Gd Sm O O O O Sm Gd", "tags": "01100001000110100010110101011010010101101011100000010111000111101101010122212111112121121221121211112112222111212221222222221211222111221122111111111111111111111111", "positions_angstrom": [[4.136, 7.156, 6.675], [9.96, 0.042, 13.868], [2.779, 5.386, 15.043], [8.192, 3.64, 8.994], [0.783, 10.255, 6.327], [3.46, 0.611, 9.359], [5.888, 6.121, 8.894], [4.023, 6.287, 12.118], [10.328, 5.417, 8.272], [1.398, 2.364, 6.821], [1.23, 7.497, 6.246], [5.134, 9.502, 17.277], [1.052, 10.397, 13.266], [1.045, 3.868, 6.397], [2.622, 2.907, 10.449], [9.166, 0.664, 9.192], [3.33, 0.616, 7.752], [4.938, 7.411, 9.291], [0.076, 7.704, 12.423], [4.761, 0.127, 7.213], [8.844, 0.605, 17.13], [9.302, 5.687, 13.902], [5.347, 4.935, 7.872], [3.112, 0.66, 11.955], [4.253, 4.158, 8.781], [9.729, 1.41, 14.596], [7.31, 9.97, 7.428], [1.299, 6.494, 10.25], [1.682, 10.354, 11.76], [4.71, 5.647, 6.556], [8.546, 3.39, 10.589], [0.608, 2.029, 8.202], [0.932, 1.259, 5.692], [0.865, 0.592, 10.581], [3.703, 7.352, 8.234], [4.229, 4.881, 11.402], [5.804, 9.42, 7.497], [4.921, 2.395, 10.737], [8.029, 5.494, 12.924], [8.168, 1.87, 7.047], [10.478, 1.562, 9.626], [9.794, 10.191, 6.924], [6.835, 1.122, 13.59], [6.926, 9.958, 11.517], [2.023, 8.882, 11.215], [0.265, 6.257, 5.803], [1.03, 7.616, 7.876], [5.348, 8.243, 6.428], [2.071, 10.156, 7.346], [5.714, 8.797, 9.0], [7.937, 3.423, 7.42], [10.084, 2.84, 10.514], [8.584, 0.428, 7.671], [3.53, 1.539, 10.655], [4.036, 3.741, 10.316], [1.4, 7.415, 11.573], [6.418, 3.913, 7.243], [10.377, 4.962, 6.71], [2.784, 7.264, 5.818], [4.572, 7.4, 10.918], [4.728, 5.678, 18.824], [7.728, 2.137, 11.266], [7.48, 1.15, 19.307], [0.256, 6.779, 9.041], [7.568, 0.817, 12.213], [3.805, 9.876, 16.522], [2.973, 2.084, 7.122], [9.529, 7.626, 9.613], [0.846, 8.879, 5.476], [8.429, 4.742, 11.458], [8.918, 4.305, 6.465], [7.436, 1.162, 17.693], [3.523, 0.379, 24.46], [10.143, 7.377, 22.996], [6.009, 2.128, 22.696], [8.536, 5.579, 20.215], [6.007, 5.627, 22.703], [4.436, 7.421, 20.77], [2.363, 3.677, 20.347], [7.56, 3.756, 19.923], [9.975, 8.983, 18.65], [9.766, 0.249, 20.745], [0.758, 9.125, 22.704], [7.511, 7.062, 12.458], [0.755, 5.628, 22.71], [0.75, 7.33, 18.148], [1.874, 8.801, 19.306], [2.23, 2.128, 24.088], [6.026, 7.336, 19.139], [8.771, 3.876, 24.465], [8.732, 2.133, 22.501], [5.687, 8.01, 16.806], [7.294, 7.232, 20.719], [3.485, 2.134, 22.504], [4.807, 9.153, 18.852], [10.142, 3.877, 22.993], [3.824, 2.178, 20.332], [9.876, 7.341, 20.835], [0.833, 4.143, 19.158], [8.81, 2.223, 20.352], [6.008, 9.126, 22.701], [2.478, 6.621, 12.485], [9.958, 3.963, 20.865], [3.483, 9.125, 22.508], [3.521, 3.877, 24.463], [8.729, 5.626, 22.508], [2.229, 5.626, 24.093], [3.486, 9.364, 20.364], [1.867, 2.325, 15.176], [8.707, 8.857, 20.355], [2.229, 9.126, 24.091], [0.744, 0.116, 18.994], [8.772, 0.38, 24.455], [8.77, 7.377, 24.466], [7.478, 9.126, 24.089], [10.341, 2.224, 18.937], [10.146, 0.378, 22.988], [6.33, 3.876, 24.514], [3.48, 5.626, 22.506], [7.48, 2.128, 24.085], [3.52, 7.376, 24.461], [4.896, 0.378, 22.99], [6.332, 0.379, 24.514], [1.08, 3.876, 24.52], [3.517, 5.477, 20.387], [7.478, 5.626, 24.091], [1.93, 5.991, 19.266], [3.139, 3.725, 15.915], [1.083, 0.378, 24.514], [1.08, 7.379, 24.524], [6.33, 7.378, 24.517], [6.329, 0.107, 17.057], [4.738, 0.411, 20.921], [6.927, 4.565, 13.624], [4.892, 3.877, 22.989], [8.732, 9.123, 22.506], [4.801, 3.935, 20.934], [1.17, 0.411, 17.16], [0.758, 2.129, 22.701], [4.893, 7.375, 22.99], [4.372, 2.284, 14.938], [5.993, 4.082, 18.22], [7.238, 5.827, 18.538], [9.754, 7.232, 16.677], [1.601, 3.751, 17.366], [9.984, 5.609, 18.777], [4.696, 2.607, 18.638], [4.041, 9.096, 14.002], [4.872, 6.64, 13.403], [7.462, 8.762, 18.764], [3.82, 7.312, 15.457], [8.751, 8.463, 11.354], [0.13, 2.1, 16.433], [5.145, 4.342, 16.437], [2.377, 0.694, 20.038], [3.113, 0.544, 14.837], [0.181, 7.044, 14.755], [8.508, 8.941, 16.818], [1.84, 7.484, 16.486], [9.637, 9.18, 14.704], [7.193, 2.666, 17.081], [9.096, 0.061, 12.44], [6.389, 2.945, 14.86], [5.639, 8.623, 12.749]]}, "structure_after_r2SCAN": {"cell_angstrom": [10.5, 10.5, 30.0], "elements": "Si Si O O Si O O Si O Si Si Si O O O O Si Si O O O O Si O O O O O Si O Si O O O O O Si O Si O Si O O O O O O O O O Si O Si Si Si Si O Si O O O O O Si Si O O O O O O Si O Hf O Hf O O O O O O O O O Hf O Hf Hf O O O O O O Hf Hf O Hf Hf O O O O O O Hf Hf O Hf Hf Hf O O Hf O Hf O O Hf O Hf O O Hf Hf O Hf O O O O O O Hf O O O O Hf O Hf O O O O O O O O Sm Gd Sm O O Gd Gd Sm O O O O Sm Gd", "tags": "01100001000110100010110101011010010101101011100000010111000111101101010122212111112121121221121211112112222111212221222222221211222111221122111111111111111111111111", "positions_angstrom": [[4.136, 7.156, 6.675], [9.821, 0.155, 13.591], [2.424, 5.675, 14.856], [8.192, 3.64, 8.994], [0.783, 10.255, 6.327], [3.46, 0.611, 9.359], [5.888, 6.121, 8.894], [4.121, 6.375, 12.098], [10.328, 5.417, 8.272], [1.398, 2.364, 6.821], [1.23, 7.497, 6.246], [5.19, 9.824, 16.975], [0.944, 10.495, 13.126], [1.045, 3.868, 6.397], [2.619, 2.965, 10.442], [9.166, 0.664, 9.192], [3.33, 0.616, 7.752], [4.938, 7.411, 9.291], [0.116, 7.61, 12.393], [4.761, 0.127, 7.213], [8.778, 0.86, 16.803], [9.284, 5.5, 13.972], [5.347, 4.935, 7.872], [3.101, 0.682, 11.921], [4.253, 4.158, 8.781], [9.502, 1.567, 14.22], [7.31, 9.97, 7.428], [1.326, 6.472, 10.212], [1.688, 10.366, 11.682], [4.71, 5.647, 6.556], [8.533, 3.398, 10.583], [0.608, 2.029, 8.202], [0.932, 1.259, 5.692], [0.926, 0.607, 10.484], [3.703, 7.352, 8.234], [4.314, 4.929, 11.418], [5.804, 9.42, 7.497], [4.902, 2.42, 10.756], [8.025, 5.434, 12.937], [8.168, 1.87, 7.047], [10.468, 1.563, 9.613], [9.794, 10.191, 6.924], [6.627, 0.744, 13.312], [6.869, 9.906, 11.175], [2.002, 8.886, 11.168], [0.265, 6.257, 5.803], [1.03, 7.616, 7.876], [5.348, 8.243, 6.428], [2.071, 10.156, 7.346], [5.714, 8.797, 9.0], [7.937, 3.423, 7.42], [10.05, 2.8, 10.544], [8.584, 0.428, 7.671], [3.502, 1.577, 10.631], [4.046, 3.79, 10.336], [1.445, 7.395, 11.528], [6.418, 3.913, 7.243], [10.377, 4.962, 6.71], [2.784, 7.264, 5.818], [4.605, 7.455, 10.896], [4.74, 6.059, 18.411], [7.617, 2.183, 11.225], [7.521, 1.417, 19.054], [0.256, 6.779, 9.041], [7.471, 0.725, 11.921], [3.795, 10.06, 16.314], [2.973, 2.084, 7.122], [9.533, 7.626, 9.593], [0.846, 8.879, 5.476], [8.458, 4.748, 11.448], [8.918, 4.305, 6.465], [7.436, 1.469, 17.448], [3.611, 0.677, 24.058], [10.231, 7.675, 22.594], [6.097, 2.426, 22.294], [8.586, 5.84, 19.859], [6.095, 5.925, 22.301], [4.523, 7.706, 20.424], [2.467, 3.947, 19.97], [7.653, 4.054, 19.572], [9.995, 9.339, 18.279], [9.891, 0.554, 20.372], [0.846, 9.424, 22.302], [7.545, 6.996, 12.557], [0.844, 5.926, 22.307], [0.685, 7.602, 17.995], [1.87, 9.138, 19.016], [2.318, 2.426, 23.686], [6.109, 7.648, 18.902], [8.86, 4.174, 24.063], [8.82, 2.431, 22.098], [5.906, 8.457, 16.384], [7.409, 7.514, 20.402], [3.573, 2.432, 22.102], [4.854, 9.364, 18.519], [10.231, 4.175, 22.591], [3.913, 2.474, 19.941], [9.989, 7.652, 20.387], [0.9, 4.403, 18.855], [8.878, 2.522, 19.996], [6.096, 9.424, 22.299], [2.559, 6.64, 12.402], [10.046, 4.233, 20.506], [3.572, 9.423, 22.105], [3.609, 4.175, 24.06], [8.818, 5.924, 22.106], [2.317, 5.924, 23.691], [3.526, 9.68, 19.986], [1.653, 2.735, 14.747], [8.801, 9.196, 19.987], [2.317, 9.424, 23.689], [0.798, 0.446, 18.547], [8.86, 0.678, 24.053], [8.858, 7.675, 24.064], [7.566, 9.424, 23.687], [10.386, 2.488, 18.578], [10.234, 0.676, 22.586], [6.418, 4.174, 24.112], [3.568, 5.924, 22.104], [7.568, 2.426, 23.683], [3.608, 7.674, 24.059], [4.984, 0.676, 22.588], [6.421, 0.677, 24.112], [1.168, 4.174, 24.118], [3.585, 5.77, 20.013], [7.566, 5.924, 23.689], [1.925, 6.26, 19.036], [2.979, 3.954, 15.556], [1.171, 0.676, 24.112], [1.168, 7.677, 24.122], [6.418, 7.676, 24.115], [6.205, 0.586, 16.798], [4.786, 0.7, 20.533], [6.85, 4.48, 13.489], [4.98, 4.175, 22.587], [8.82, 9.421, 22.104], [4.885, 4.254, 20.535], [1.154, 0.758, 16.662], [0.846, 2.427, 22.299], [4.981, 7.673, 22.588], [4.155, 2.372, 14.775], [5.972, 4.45, 17.786], [7.262, 6.146, 18.206], [9.779, 7.405, 16.469], [1.658, 3.973, 17.085], [10.015, 5.805, 18.441], [4.806, 2.921, 18.276], [3.728, 9.243, 13.844], [4.925, 6.837, 13.386], [7.447, 9.129, 18.519], [3.792, 7.49, 15.406], [8.696, 8.346, 11.371], [-0.128, 2.531, 16.019], [5.012, 4.62, 16.074], [2.493, 1.017, 19.496], [2.722, 0.689, 14.781], [0.311, 6.911, 14.616], [8.417, 9.088, 16.419], [1.82, 7.741, 16.416], [9.461, 9.289, 14.363], [7.269, 2.994, 16.826], [9.033, 0.106, 12.131], [6.288, 2.753, 14.627], [5.536, 8.975, 12.803]]}, "notes_on_the_results": {"known_limit": "Where our DFT code holds a lanthanide's 4f shell in the core, it uses pslibrary's PAW files with an added f projector. That projector was set by agreement with VASP, so a repeat in VASP isn't wholly independent. "}, "run_times": ["melt and quench of 2 cells with the learned potential PET-MAD, 64 runs (164 atoms): 3,923 to 6,856 s each on 4 vCPUs (AMD EPYC).", "r²SCAN relaxation in VASP, 127 runs (164 atoms): 1,276 to 7,498 s each on 16 vCPUs (AMD EPYC, Intel Xeon).", "HSE06 single point in VASP, 4 runs (164 atoms): 1,474 to 2,266 s each on 16 vCPUs (AMD EPYC)."]}